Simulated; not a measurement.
{"formula": "Ba3Cr2ZrO9", "space_group": "C2", "property": "relaxed structure and formation energy", "method": {"name": "r²SCAN+U (U = 1 eV on Cr)", "program": "dft", "known_error": "On oxides and halides with a U in our tests, it missed measured formation enthalpies by 0.03 eV per atom and volumes by 1% on average. Its competing phases and elements may have used any of our builds. Put on one zero, their energies agreed within 0.13 meV per atom in nine of ten, but about one magnetic run in fifty ended in another state."}, "notes": ["A learned potential took the relaxation's first steps, and DFT finished it. No distortion of lower symmetry was looked for, except any that an order of spins or orbitals brings, so the crystal may be unstable against one.", "The hull is built from a list of measured and predicted phases of these elements, in the same method. Most of those were relaxed by a learned potential and then loosely by DFT, which in a few left the potential's cell as it was.", "The energies of the metals with a U, and of O₂, F₂ and Cl₂, each have a shift that is fitted to measured formation enthalpies.", "A label such as Ba1 counts that element's sites, in the structure's order.", "The formation energy is relative to bcc Ba, Cr's fitted energy, ω-Zr (not its usual form) and O₂'s fitted energy.", "Our list of phases has no other structure of this formula, so none was compared.", "Its gap is called direct or indirect in the zone of the magnetic cell, which is twice as large as the crystal's primitive cell and folds its bands.", "r²SCAN+U can choose the wrong magnetic order, or give one to a crystal that really has none.", "With a U, an order of the d orbitals can distort a crystal far more than it really does."], "caution": "Some of these results are doubtful; see the notes after them.", "values": {"formation_energy_eV_per_atom": -2.934, "energy_above_hull_meV_per_atom": 67, "band_gap_eV": 0.74, "gap_is_direct": false, "least_direct_gap_eV": 0.76, "density_g_per_cm3": 6.42, "volume_Å3_per_atom": 12.95, "magnetic_order": "antiferromagnetic", "kind_of_order_is_decided_in_this_method": true, "net_moment_μB_per_formula_unit": 0.0, "dimensions_of_bonding": 3, "is_polar": true, "nearest_neighbours_Å": {"Cr–O": 1.87, "Zr–O": 2.08, "Ba–O": 2.77}, "neighbours": {"Ba1 and Ba2": "12 O at 2.77 to 2.90 Å [BaO₁₂ cuboctahedron]", "Cr": "6 O at 1.87 to 2.14 Å [CrO₆ octahedron, uneven bonds]", "Zr": "6 O (2 at 2.08 and 4 at 2.11 Å) [ZrO₆ octahedron]", "O1": "2 Cr at 1.96 Å (176° apart) and 4 Ba (3 at 2.82 and 1 at 2.89 Å)", "O2, O3 and O4": "1 Cr at 1.90 to 1.97 Å, 1 Zr at 2.08 to 2.11 Å (Cr–O–Zr 178 to 179°) and 4 Ba at 2.81 to 2.90 Å", "O5": "2 Cr at 1.87 and 2.14 Å (178° apart) and 4 Ba at 2.77 to 2.84 Å"}, "shortest_distances_of_other_pairs_Å": {"Ba–Cr": 3.4, "Ba–Zr": 3.48, "Cr–Cr": 3.91, "Ba–Ba": 3.94}, "lowest_mixture_of_other_formulas": [{"formula": "Ba3Cr2O8", "space_group": "C2", "share_of_atoms": 0.433, "formation_energy_eV_per_atom": -2.686, "structure_is_from": "the Materials Project"}, {"formula": "BaZrO3", "space_group": "Pm-3m", "share_of_atoms": 0.333, "formation_energy_eV_per_atom": -3.685, "structure_is_from": "the Materials Project"}, {"formula": "BaCr2O4", "space_group": "Pmmn", "share_of_atoms": 0.233, "formation_energy_eV_per_atom": -2.611, "structure_is_from": "the Materials Project"}], "energy_above_that_mixture_meV_per_atom": 67}, "structure": {"cell": {"a": 9.778, "b": 5.708, "c": 6.96, "beta": 90.84}, "sites": [["Ba", "2a", 0, 0, 0], ["Ba", "4c", 0.1672, 0.4998, 0.6738], ["Cr", "4c", 0.1652, 0.4937, 0.1616], ["Zr", "2b", 0, 0.9998, 0.5], ["O", "2a", 0, 0.5063, 0], ["O", "4c", 0.0844, 0.2565, 0.3252], ["O", "4c", 0.0855, 0.7391, 0.3239], ["O", "4c", 0.177, 0.0025, 0.676], ["O", "4c", 0.2454, 0.2657, 0.0071]], "relaxed_in": "r²SCAN+U (U = 1 eV on Cr)", "before_relaxation": {"source": "a calculated one from the Alexandria database", "space_group": "P-3m1", "cell": {"a": 5.749, "c": 7.072}, "sites": [["Ba", "1a", 0, 0, 0], ["Ba", "2d", "1/3", "2/3", 0.3237], ["Cr", "2d", "1/3", "2/3", 0.8362], ["Zr", "1b", 0, 0, 0.5], ["O", "3e", 0.5, 0, 0], ["O", "6i", 0.1734, 0.8266, 0.6743]]}}, "notes_on_the_results": {"notes": ["The crystal's relaxation began in space group P-3m1 with 15 atoms in the primitive cell, and didn't keep that symmetry.", "Through its 12 O, Ba1 shares faces with 6 Ba, 6 Cr and 2 Zr, and corners with 12 Ba. Through its 12 O, Ba2 shares faces with 6 Ba, 5 Cr and 3 Zr, and corners with 12 Ba. Through its 6 O, Cr shares faces with 8 Ba, and corners with 3 Cr (Cr–O–Cr 176 to 178°) and 3 Zr. Through its 6 O, Zr shares faces with 8 Ba, and corners with 6 Cr.", "Occupations of the d shells' natural orbitals, out of 1 for each spin, with U = 1 eV on Cr: Cr, majority 0.98, 0.96, 0.42, 0.41, 0.34 and minority 0.33, 0.29, 0.22, 0.17, 0.15.", "The electrons with a U may settle in several states, and this is the lowest that a search found in this cell. The orbitals with a U have less symmetry than the starting structure, and the atoms were free to follow.", "In our tests on oxides of tetravalent or pentavalent Cr, so narrow a gap in r²SCAN with a U was typically a quarter of HSE06's. So it may be several times too narrow, though the only one that we could set against measurement was too wide."]}, "run_times": {"relaxation_and_ground_state": ["The learned potential PET-OMat, first guess at the structure, which DFT may not use (15 atoms): 10 s on 4 vCPUs (AMD EPYC).", "r²SCAN+U single point, 18 runs: from 13 s (15 atoms, 60 k-points, light settings) to 53 s (15 atoms, 4×4×4 k-mesh, spin-polarised) on 4 vCPUs (AMD EPYC), summing to 9.6 min.", "r²SCAN+U single point, 15 runs (spin-polarised): from 12 s (15 atoms, 84 k-points, light settings) to 41 s (30 atoms, 48 k-points, light settings) on 16 vCPUs (AMD EPYC), summing to 6.5 min.", "r²SCAN+U search for the lowest filling of the orbitals, 3 runs (spin-polarised, light settings): from 37 s (30 atoms, 12 k-points) to 3.7 min (15 atoms, 18 k-points) on 4 vCPUs (AMD EPYC), summing to 5.5 min.", "r²SCAN+U relaxation, 8 runs (spin-polarised): from 32 s (15 atoms, 192 k-points, 2 steps) to 93 s (30 atoms, 128 k-points, 2 steps) on 16 vCPUs (AMD EPYC), summing to 6.9 min.", "r²SCAN+U single point with band energies, 2 runs (30 atoms, 128 k-points, spin-polarised): 90 s (bands at 33 k-points) and 2.1 min (bands at 106 k-points) on 16 vCPUs (AMD EPYC).", "Together these used 5.6 vCPU-hours."]}}